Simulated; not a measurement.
{"formula": "Nb6VGa", "space_group": "Pm-3", "property": "electric field gradients and quadrupole couplings", "method": {"name": "r²SCAN", "program": "dft", "known_error": "In our tests on 74 crystals, none a known magnet or with a U, 83 quadrupole couplings lay typically 10% from the measured ones, but small ones can be far off, and in four salts with nearly degenerate d orbitals Fe's Mössbauer splittings were mostly 1.6 to 3 times too large."}, "notes": ["The gradients are for atoms at rest. Vzz is the tensor's principal value of largest size. A coupling is the size of eQVzz/h, for the isotope's tabulated quadrupole moment Q (Stone, IAEA, INDC(NDS)-0833, 2021).", "The gradients are those of the magnetic state, whose order, uneven filling of the orbitals or slight distortion can give a site a gradient or an asymmetry that the structure's symmetry forbids. Where it makes a site's atoms differ, the largest is given. An NQR line leaves out the hyperfine field of that order, which would split it.", "The remaining notes are on the crystal's structure and ground state.", "r²SCAN can give a metal moments that are too large, or that the real one lacks, and can choose the wrong order."], "structure": {"cell": {"a": 5.165}, "sites": [["Nb", "6f", 0.2449, 0, 0.5], ["V", "1a", 0, 0, 0], ["Ga", "1b", 0.5, 0.5, 0.5]], "relaxed_in": "r²SCAN", "starting_structure": "a calculated one from the Alexandria database"}, "values": {"sites": {"Nb": {"Vzz_1e21_V_per_m2": 14.1, "asymmetry": 0.59, "Vzz_axis": "along ⟨100⟩ (towards a neighbouring Nb)", "isotope": "93Nb", "quadrupole_coupling_size_MHz": 109, "highest_NQR_line_MHz": 17.6}, "V": {"Vzz_1e21_V_per_m2": 0.0}, "Ga": {"Vzz_1e21_V_per_m2": 0.0}}}, "ground_state": {"method": "r²SCAN", "program": "dft", "energy_above_hull_meV_per_atom": 12, "magnetic_order": "ferromagnetic"}, "notes_on_the_results": {"notes": ["By Löwdin's projections, Nb's d orbitals hold 4.37 electrons, and dxy + dx²−y² − (dxz + dyz)/2 − dz² is −0.18, with z along the axis of Vzz. These counts move charge from anions to cations, so they compare only between sites with like neighbours, and to about 0.03 electron. A positive imbalance makes Vzz more positive, but uneven p orbitals, which aren't counted, often outweigh it."]}, "run_times": {"this_property": ["r²SCAN single point with electric field gradients, 2 runs (8 atoms, spin-polarised): 28 s (1,372 k-points) and 42 s (2,662 k-points) on 16 vCPUs (AMD EPYC).", "r²SCAN single point (8 atoms, 864 k-points, spin-polarised): 60 s on 4 vCPUs (AMD EPYC).", "Together these used 23 vCPU-minutes."]}}